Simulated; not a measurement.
{"formula": "Ca8CdTl2", "space_group": "C2/m", "property": "orbital make-up of the electronic states", "method": {"name": "r²SCAN, with Löwdin's projections of the states", "program": "our DFT code", "known_error": "In our tests on 61 crystals, our DFT code and VASP agreed within 0.05 eV on a centre and 1 point on a share nine times in ten, but another choice of orbitals often changes a share by 10 to 60% of itself, and typically moves a centre by 0.1 eV, or by 0.3 for an early metal's d and 0.7 for a metal's p."}, "notes": ["Our DFT code projects the states on free atoms' orbitals, made orthogonal by Löwdin's method, and our own script averages over energy, so counts and shares are approximate.", "A shell's centre is the mean energy of the middle 80% of its filled states, over all its element's atoms, and its marks are the means around their 10% and 90% points. Its count includes its share of the bonds, so a formally empty shell has one too.", "In our tests against measurement (in arXiv:1505.05245 and arXiv:2007.11150), r²SCAN put the d states of Zn and Cd 1.6 to 3.2 eV too high.", "Energies are from the Fermi level, and states are counted down to −17 eV. A shell may have gaps between its marks, so its centre is a mean and needn't be a level. Weight in a distant band can pull a mark far out, and the centre too.", "Densities of states are of both spins, and are converged to about 5%, except beside narrow peaks and in dips. Those at the Fermi level are averaged over about 0.1 eV, so beside a steep edge they take in its tail.", "The rest of the states lies in shells that aren't named, such as most elements' outer s, or in no orbital, as between the atoms. Most metals' empty p shells aren't projected on, so their neighbours' counts and shares take in part of that weight.", "The empty d shell of Ca is projected on for the shares, and not for the counts.", "The d shell of Ca is wide enough to take in part of the neighbours' states, so its weight at the Fermi level can be too high.", "These states are calculated without spin–orbit coupling, which would split Tl 6p."], "caution": "The crystal's structure or ground state is in some doubt; see the notes after the results.", "values": {"filled_shells": {"Cd 4d": {"electrons_per_atom": 10.0, "centre_eV": -8.7, "lower_mark_eV": -8.8, "upper_mark_eV": -8.6}, "Tl 6s": {"electrons_per_atom": 1.7, "centre_eV": -6.6, "lower_mark_eV": -7.0, "upper_mark_eV": -4.1}, "Tl 6p": {"electrons_per_atom": 4.0, "centre_eV": -1.14, "lower_mark_eV": -2.4, "upper_mark_eV": -0.3}}, "states_at_the_fermi_level_per_eV_per_atom": 0.34, "mean_states_per_eV_per_atom_in_ranges_from_the_fermi_level": {"−1.5 to 0 eV": 0.69, "−0.3 to 0 eV": 0.59, "0 to 0.3 eV": 0.37, "0 to 1.5 eV": 0.8}, "shares_at_the_fermi_level_percent": {"Ca 3d": 59, "Tl 6p": 12, "the rest": 28}, "states_at_the_fermi_level_per_eV_per_atom_of_its_element": {"Ca 3d": 0.28, "Cd 4d": 0.005, "Tl 6s": 0.003, "Tl 6p": 0.23}}, "structure": {"cell": {"a": 19.056, "b": 5.413, "c": 7.618, "beta": 110.26}, "sites": [["Ca", "4i", 0.0985, 0, 0.452], ["Ca", "4i", 0.1677, 0, 0.9554], ["Ca", "4i", 0.3006, 0, 0.7005], ["Ca", "4i", 0.4722, 0, 0.2159], ["Cd", "2a", 0, 0, 0], ["Tl", "4i", 0.3196, 0, 0.3033]], "relaxed_in": "r²SCAN", "starting_structure": "a calculated one from the Open Quantum Materials Database"}, "ground_state": {"method": "r²SCAN", "program": "our DFT code", "energy_above_hull_meV_per_atom": 0, "magnetic_order": "ferromagnetic"}, "notes_on_the_results": {"notes": ["Within 1.5 eV of the Fermi level the density of states, per eV and atom and averaged over about 0.1 eV, is highest (1.55) at +1.40 eV. Within 1.5 eV of the Fermi level it is lowest (0.33) at +0.05 eV.", "The remaining notes are on the crystal's structure and ground state.", "DFT often gives a metal weak moments that the real one lacks, so this one's may not be real."]}, "run_times": {"this_property": ["Our DFT code, r²SCAN single point with density of states, 4 runs (11 atoms, 245 k-points, 1,521-point k-mesh for the density of states, spin-polarised): 90 s to 6.0 min each on 16 vCPUs, summing to 16 min.", "Of these, the runs added for the analysis of the shells (methods run: r²SCAN) used 1.7 vCPU-hours.", "Of these, the runs added for the analysis of the Fermi level (methods run: r²SCAN) used 2.6 vCPU-hours.", "A calculation may also rest on runs that weren't added for it."]}}